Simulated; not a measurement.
{"formula": "MgIn2Bi2", "space_group": "Cm", "property": "electric field gradients and quadrupole couplings", "method": {"name": "r²SCAN+rVV10", "program": "dft", "known_error": "In our tests on 74 crystals, 83 quadrupole couplings of various elements lay typically 10% from the measured ones, and within 25% four times in five, though small ones can be far off."}, "notes": ["The gradients are for atoms at rest. Vzz is the tensor's principal value of largest size. A coupling is the size of eQVzz/h, for the isotope's tabulated quadrupole moment Q (Stone, IAEA, INDC(NDS)-0833, 2021, and for Bi arXiv:2503.19488). A site's number counts its element's sites in the structure's order. The gradients are calculated with harder PAW data than usual, which can change the gradients at elements other than Bi by about a tenth.", "Spin–orbit coupling is left out, which can move the gradients at and beside In and Bi. In our tests it moved some heavy elements' by next to nothing, and Bi's in Bi₂Se₃ by over half.", "At Mg, In1 and In2, a coarser mesh of k-points may change the gradient by up to a quarter, or by 0.04 × 10²¹ V/m² where it is small."], "caution": "The crystal's structure or ground state is in some doubt; see the notes after the results.", "values": {"sites": {"Mg": {"Vzz_1e21_V_per_m2": 1.0, "asymmetry": 0.51, "isotope": "25Mg", "quadrupole_coupling_size_MHz": 4.79, "highest_NQR_line_MHz": 1.37}, "In1": {"Vzz_1e21_V_per_m2": 2.63, "asymmetry": 0.53, "isotope": "115In", "quadrupole_coupling_size_MHz": 49.1, "highest_NQR_line_MHz": 8.0}, "In2": {"Vzz_1e21_V_per_m2": 3.33, "asymmetry": 0.17, "isotope": "115In", "quadrupole_coupling_size_MHz": 62.2, "highest_NQR_line_MHz": 10.3}, "Bi1": {"Vzz_1e21_V_per_m2": 57.6, "asymmetry": 0.34, "Vzz_axis": "towards a neighbouring In", "isotope": "209Bi", "quadrupole_coupling_size_MHz": 588, "highest_NQR_line_MHz": 97.1}, "Bi2": {"Vzz_1e21_V_per_m2": 19.2, "asymmetry": 0.5, "Vzz_axis": "towards a neighbouring In", "isotope": "209Bi", "quadrupole_coupling_size_MHz": 196, "highest_NQR_line_MHz": 32.0}}}, "structure": {"cell": {"a": 8.807, "b": 4.669, "c": 8.296, "beta": 117.19}, "sites": [["Mg", "2a", 0, 0, 0], ["In", "2a", 0.0601, 0, 0.4376], ["In", "2a", 0.4781, 0, 0.6401], ["Bi", "2a", 0.2625, 0, 0.8664], ["Bi", "2a", 0.6736, 0, 0.2781]], "relaxed_in": "r²SCAN+rVV10", "starting_structure": "a calculated one from the Alexandria database"}, "ground_state": {"method": "r²SCAN+rVV10", "program": "dft", "energy_above_hull_meV_per_atom": 86, "magnetic_order": "none"}, "notes_on_the_results": {"notes": ["By Löwdin's projections, Bi1's p orbital along the axis of Vzz holds 1.07 electrons, and the two across it 1.39 each on average; Bi2's p orbital along the axis of Vzz holds 1.08 electrons, and the two across it 1.21 each on average. These counts move charge from anions to cations, so they compare only between sites with like neighbours, and to about 0.03 electron. In our tests such counts followed large changes of a gradient, but not always those of about 10%.", "The remaining notes are on the crystal's structure and ground state.", "The crystal's relaxation moved far from the starting structure."]}, "run_times": {"this_property": ["r²SCAN+rVV10 single point with electric field gradients, 2 runs (5 atoms, 800 eV cutoff): 63 s (1,344 k-points) and 1.8 min (2,688 k-points) on 16 vCPUs (AMD EPYC).", "r²SCAN+rVV10 single point (5 atoms, 576 k-points): 18 s on 16 vCPUs (AMD EPYC).", "Together these used 50 vCPU-minutes."]}}